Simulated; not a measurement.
{"formula": "CsTmCdTe3", "space_group": "Cmcm", "property": "electronic permittivity and Born charges", "method": {"name": "HSE06 perturbation theory, with the ions held, on the structure from r²SCAN+rVV10", "program": "our DFT code", "known_error": "In our tests of HSE06 on 19 crystals without moments, the electronic permittivity was typically 2% from the measured one, and at worst 35% too low, but no tested crystal had 4f in the core."}, "notes": ["The structure's stability wasn't tested in HSE06.", "The values leave out spin–orbit coupling.", "The remaining notes are on the crystal's structure and ground state.", "Tm is calculated as trivalent, with its 4f electrons held in the core, so their moment and levels are left out. Its PAW file is pslibrary's, regenerated with an added f projector that was set by agreement with VASP.", "Tm's empty 4f level may really lie below the conduction band, and narrow the gap.", "The gap in r²SCAN+rVV10 is typically 20 to 30% too narrow, by our tests.", "With spin–orbit coupling a gap in r²SCAN+rVV10 is usually too narrow, so it needn't be nearer the real one than the gap without.", "The ground state's values with spin–orbit coupling are our DFT code's without it, plus the changes that VASP finds in r²SCAN, since our DFT code can't add it with our PAW files that hold 4f electrons in the core."], "caution": "Some of these results are doubtful; see the notes after them.", "structure": {"cell": {"a": 4.453, "b": 16.736, "c": 11.683}, "sites": [["Cs", "4c", 0, 0.2509, 0.25], ["Tm", "4a", 0, 0, 0], ["Cd", "4c", 0, 0.5418, 0.25], ["Te", "4c", 0, 0.9363, 0.25], ["Te", "8f", 0, 0.3766, 0.5427]], "relaxed_in": "r²SCAN+rVV10", "starting_structure": "a measured one from the Crystallography Open Database"}, "values": {"electronic_permittivity": null, "refractive_index": null, "principal_refractive_indices": null, "birefringence": null, "reflectance_below_the_gap": null, "electronic_polarisability_Å3_per_formula_unit": null, "electronic_permittivity_tensor": null, "born_charges_e": null}, "ground_state": {"method": "r²SCAN+rVV10", "program": "our DFT code", "energy_above_hull_meV_per_atom": 0, "magnetic_order_without_4f_moments": "none"}, "notes_on_the_results": {"notes": ["The field's first k-mesh was too coarse, so HSE06's response is from a finer one.", "The numbers that follow are only as calculated, and are too unsure to count as results. The response to a field didn't converge with the k-points of our usual mesh, nor with those of a finer one.", "Electronic permittivity ε∞, with the ions held: 6.33 along a, 4.74 along b and 6.62 along c, with a mean of 5.90. Well below the gap and above the vibrations, the mean gives a refractive index of 2.428, and the birefringence is 0.395.", "Born charges in e, as means over directions: Cs +1.46 (principal values +1.12, +1.33 and +1.92), Tm +3.45 (principal values +1.69, +4.26 and +4.40), Cd +1.56 (principal values +0.83, +1.87 and +1.98), Te1 −2.19 (principal values −3.16, −2.18 and −1.24), Te2 −2.14 (principal values −2.60, −2.20 and −1.60).", "The remaining notes are on the crystal's structure and ground state.", "The ground state's band edges weren't searched for again with spin–orbit coupling, so its gap with that may be too wide."]}, "run_times": {"this_property": ["Our DFT code, HSE06 single point (12 atoms, 12 k-points): 77 s on 16 vCPUs (AMD EPYC).", "Our DFT code, HSE06 DFPT permittivity and Born charges with their ground state, 2 runs (12 atoms): 14 min (12 k-points) and 6.0 h (60 k-points) on 32 vCPUs (AMD EPYC).", "Our DFT code, r²SCAN DFPT permittivity and Born charges with their ground state (12 atoms, 12 k-points): 5.9 min on 4 vCPUs (AMD EPYC).", "Our DFT code, r²SCAN DFPT permittivity and Born charges with their ground state, 2 runs (12 atoms): 3.6 min (48 k-points, 256-point k-mesh for the field's response in a reduced basis) and 3.8 min (60 k-points) on 16 vCPUs (AMD EPYC).", "Together these used 202 vCPU-hours."]}}